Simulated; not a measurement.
{"formula": "Fe5Ge2", "space_group": "C2/m", "property": "electric field gradients and quadrupole couplings", "method": {"name": "r²SCAN", "program": "dft", "known_error": "In our tests on 74 crystals, none a known magnet or with a U, 83 quadrupole couplings lay typically 10% from the measured ones, but small ones can be far off, and in four salts with nearly degenerate d orbitals Fe's Mössbauer splittings were mostly 1.6 to 3 times too large."}, "notes": ["The gradients are for atoms at rest. Vzz is the tensor's principal value of largest size. A coupling is the size of eQVzz/h, for the isotope's tabulated quadrupole moment Q (Stone, IAEA, INDC(NDS)-0833, 2021). A site's number counts its element's sites in the structure's order.", "The gradients are those of the magnetic state, whose order, uneven filling of the orbitals or slight distortion can give a site a gradient or an asymmetry that the structure's symmetry forbids. Where it makes a site's atoms differ, the largest is given. An NQR line leaves out the hyperfine field of that order, which would split it.", "The remaining notes are on the crystal's structure and ground state.", "r²SCAN puts the magnetic metals Cr, Fe and Co too low in energy beside many of their compounds, so one that has been made can seem unstable, most of all where that element is among its competing phases.", "r²SCAN can give a metal moments that are too large, or that the real one lacks, and can choose the wrong order."], "caution": "Some of these results are doubtful; see the notes after them.", "values": {"sites": {"Fe1": {"Vzz_1e21_V_per_m2": -7.04, "asymmetry": 0.2}, "Fe2": {"Vzz_1e21_V_per_m2": -3.04, "asymmetry": 0.5}, "Fe3": {"Vzz_1e21_V_per_m2": 2.17, "asymmetry": 0.45}, "Ge": {"Vzz_1e21_V_per_m2": -4.33, "asymmetry": 0.01, "Vzz_axis": "towards a neighbouring Fe", "isotope": "73Ge", "quadrupole_coupling_size_MHz": 20.5, "highest_NQR_line_MHz": 3.42}}}, "structure": {"cell": {"a": 8.441, "b": 3.205, "c": 6.479, "beta": 93.85}, "sites": [["Fe", "2a", 0, 0, 0], ["Fe", "4i", 0.1408, 0, 0.428], ["Fe", "4i", 0.2955, 0, 0.86], ["Ge", "4i", 0.4175, 0, 0.2769]], "relaxed_in": "r²SCAN", "starting_structure": "a calculated one from the Alexandria database"}, "ground_state": {"method": "r²SCAN", "program": "dft", "energy_above_hull_meV_per_atom": 59, "magnetic_order": "ferromagnetic"}, "notes_on_the_results": {"notes": ["By Löwdin's projections, Ge's p orbital along the axis of Vzz holds 1.19 electrons, and the two across it 1.07 each on average. These counts move charge from anions to cations, so they compare only between sites with like neighbours, and to about 0.03 electron. In our tests an imbalance of under 0.2 electron followed the gradient poorly.", "At Fe1, Fe2 and Fe3, a coarser mesh of k-points may change the gradient by up to a quarter, or by 0.04 × 10²¹ V/m² where it is small."]}, "run_times": {"this_property": ["r²SCAN single point with electric field gradients, 2 runs (7 atoms, spin-polarised): 1.7 min (2,240 k-points) and 2.1 min (4,800 k-points) on 16 vCPUs (AMD EPYC).", "r²SCAN single point (7 atoms, 1,024 k-points, spin-polarised): 59 s on 16 vCPUs (AMD EPYC).", "Together these used 76 vCPU-minutes."]}}